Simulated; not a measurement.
{"formula": "Li3ErSb2", "space_group": "P-3m1", "property": "relaxed structure and formation energy", "method": {"name": "r²SCAN", "program": "our DFT code", "known_error": "On compounds of trivalent lanthanides with 4f in the core in our tests, it missed measured volumes by 1.5% and five formation enthalpies by 0.1 eV per atom on average. Its competing phases and elements may have used any of our builds. Put on one zero, their energies agreed within 0.13 meV per atom in nine of ten, but about one magnetic run in fifty ended in another state."}, "notes": ["A learned potential took the relaxation's first steps, and DFT finished it. No distortion of lower symmetry was looked for, except any that an order of spins or orbitals brings, so the crystal may be unstable against one.", "The values with spin–orbit coupling rest on a further run, with no atom moved. All the others leave it out. The coupling's change in the states at the Fermi level is from a coarse mesh of k-points, which in our tests left it up to 0.06 per eV per atom off.", "The hull is built from a list of measured and predicted phases of these elements, in the same method. Most of those were relaxed by a learned potential and then loosely by DFT, which in a few left the potential's cell as it was.", "A label such as Li1 counts that element's sites, in the structure's order.", "Our list of phases has no other structure of this formula, so none was compared.", "Er is calculated as trivalent, with its 4f electrons held in the core, so their moment and levels are left out. Its PAW file is pslibrary's, regenerated with an added f projector that was set by agreement with VASP.", "Holding 4f in the core leaves false steps in formation energy from one lanthanide to the next. The energy above the hull mostly cancels these steps. A frozen 4f shell overstates the lanthanides' contraction.", "Its values with spin–orbit coupling are our DFT code's without it, plus the changes that VASP finds in r²SCAN, since our DFT code can't add it with our PAW files that hold 4f electrons in the core."], "caution": "Some of these results are doubtful; see the notes after them.", "values": {"formation_energy_eV_per_atom": -0.953, "energy_above_hull_meV_per_atom": 0, "band_gap_eV": 0.0, "states_at_fermi_level_per_eV_per_atom": 0.01, "unenhanced_sommerfeld_coefficient_mJ_per_K2_per_mol_of_atoms": 0.02, "density_g_per_cm3": 5.7, "volume_Å3_per_atom": 20.95, "magnetic_order_without_4f_moments": "none", "formation_energy_with_spin_orbit_eV_per_atom": -0.95, "band_gap_with_spin_orbit_eV": 0.0, "states_at_fermi_level_with_spin_orbit_per_eV_per_atom": 0.019, "dimensions_of_bonding": 3, "is_polar": false, "nearest_neighbours_Å": {"Li–Sb": 2.71, "Li–Li": 2.81, "Er–Sb": 3.14}, "neighbours": {"Li1": "6 Li at 2.81 Å, 6 Sb at 3.17 Å and 2 Er at 3.56 Å", "Li2": "4 Sb (3 at 2.71 and 1 at 2.87 Å), 3 Li at 2.81 Å and 3 Er at 3.62 Å [3 more Li at 3.35 Å]", "Er": "6 Sb at 3.14 Å and 8 Li (2 at 3.56 and 6 at 3.62 Å)", "Sb": "7 Li (3 at 2.71, 1 at 2.87 and 3 at 3.17 Å) and 3 Er at 3.14 Å"}, "lowest_mixture_of_other_formulas": [{"formula": "Li3Sb", "space_group": "P6_3/mmc", "share_of_atoms": 0.667, "formation_energy_eV_per_atom": -0.742, "structure_is_from": "the Materials Project"}, {"formula": "ErSb", "space_group": "Fm-3m", "share_of_atoms": 0.333, "formation_energy_eV_per_atom": -1.341, "structure_is_from": "the Materials Project"}], "energy_above_that_mixture_meV_per_atom": -11}, "structure": {"cell": {"a": 4.513, "c": 7.129}, "sites": [["Li", "1a", 0, 0, 0], ["Li", "2d", "1/3", "2/3", 0.1481], ["Er", "1b", 0, 0, 0.5], ["Sb", "2d", "1/3", "2/3", 0.7459]], "relaxed_in": "r²SCAN", "before_relaxation": {"source": "a calculated one, made by putting other elements into a structure from the Materials Project or the Crystallography Open Database and relaxing it with the learned potential PET-OMat", "space_group": "P-3m1", "cell": {"a": 4.52, "c": 7.121}, "sites": [["Li", "1a", 0, 0, 0], ["Li", "2d", "1/3", "2/3", 0.1511], ["Er", "1b", 0, 0, 0.5], ["Sb", "2d", "1/3", "2/3", 0.7471]]}}, "notes_on_the_results": {"notes": ["The states at the Fermi level are averaged over about 0.1 eV. The mesh of k-points doesn't resolve so few, so they and the Sommerfeld coefficient are only rough.", "The formation energy is relative to bcc Li, hcp Er (taken without spin, though weak 5d moments would lower that metal by about 20 meV per atom in r²SCAN with 4f frozen) and rhombohedral Sb.", "The relaxed crystal is itself among the listed phases, one built by analogy with a form of Li₃HoSb₂.", "No moments survive from a start with parallel spins.", "Any gap is under 0.05 eV, as the valence and conduction bands touch or nearly do.", "In VASP's r²SCAN it has no gap with spin–orbit coupling, as the valence and conduction bands overlap by at least 0.08 eV.", "Its bands, in r²SCAN, touch or overlap only slightly, and that functional can close a real gap."]}, "run_times": {"relaxation_and_ground_state": ["The learned potential PET-OMat, first guess at the structure, which DFT may not use (6 atoms): 11 s on 4 vCPUs (Intel Xeon).", "Our DFT code, r²SCAN single point, 5 runs (6 atoms): from 7 s (288 k-points, light settings) to 15 s (847 k-points) on 4 vCPUs (Intel Xeon), summing to 52 s.", "Our DFT code, r²SCAN relaxation (6 atoms, 196 k-points, 5 steps): 13 s on 4 vCPUs (Intel Xeon).", "Our DFT code, r²SCAN single point with band energies, 2 runs (6 atoms, 450 k-points): 11 s (bands at 21 k-points) and 25 s (bands at 238 k-points) on 4 vCPUs (Intel Xeon).", "Our DFT code, r²SCAN single point with band energies (6 atoms, 450 k-points, bands at 725 k-points): 11 s on 16 vCPUs (Intel Xeon)."]}}